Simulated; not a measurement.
{"formula": "Rb3BaNi2F9", "space_group": "P-3m1", "property": "Bader charges", "method": {"name": "r²SCAN+U (U = 2.4 eV on Ni), with Bader's analysis of the density", "program": "our DFT code", "known_error": "In our tests on over 100 crystals, our DFT code's and VASP's mean charges of an element differed by 0.01 e in the median, and by about 0.3 e at most, in perchlorates, where our DFT code's match a calculation with all the electrons."}, "notes": ["A Bader charge is not an oxidation state: in a salt it's usually smaller, and in an alloy it also counts how the atoms share the space.", "Our own script averages the atoms' charges, and gives any maximum of the density on a bond between two like atoms of a non-metal or metalloid to those atoms.", "The remaining notes are on the crystal's structure and ground state.", "In our tests on five chlorides and bromides, the gap in r²SCAN with a U was up to 1.5 eV too narrow. We have tested no fluoride, whose gap may be several eV too narrow.", "r²SCAN+U can choose the wrong magnetic order, or give one to a crystal that really has none."], "values": {"mean_charges_e": {"Rb": 0.9, "Ba": 1.69, "Ni": 1.48, "F": -0.82}, "mean_basin_volumes_Å3": {"Rb": 24.7, "Ba": 24.6, "Ni": 8.9, "F": 14.9}}, "structure": {"cell": {"a": 5.993, "c": 8.094}, "sites": [["Rb", "1a", 0, 0, 0], ["Rb", "2d", "1/3", "2/3", 0.275], ["Ba", "1b", 0, 0, 0.5], ["Ni", "2d", "1/3", "2/3", 0.8551], ["F", "3e", 0.5, 0, 0], ["F", "6i", 0.1784, 0.8216, 0.7121]], "relaxed_in": "r²SCAN+U (U = 2.4 eV on Ni)", "starting_structure": "a calculated one from the Alexandria database"}, "ground_state": {"method": "r²SCAN+U", "program": "our DFT code", "energy_above_hull_meV_per_atom": 60, "magnetic_order": "antiferromagnetic"}, "run_times": {"this_property": ["Our DFT code, r²SCAN+U single point with Bader charges (15 atoms, 240 k-points, spin-polarised): 39 s on 16 vCPUs (Intel Xeon)."]}}